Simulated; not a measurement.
{"property": "binding energies and charge levels of a defect pair", "host": "monoclinic ZrO₂", "formula": "ZrO2", "space_group": "P2_1/c", "defect": "an interstitial F next to an interstitial H", "symbol": "F_i–H_i", "method": "The defects' values and the gaps are calculated by DFT, and not measured. The main ones are the hybrid HSE06's, with PBE0's and r²SCAN's beside them where those were obtained. The program is the DFT code, a plane-wave PAW code, at 420 eV, with one mean-value k-point in each supercell. In every functional the cell is held at r²SCAN's lattice, and the host's sites and the distances between them are r²SCAN's. At each charge r²SCAN relaxed many starts in the small cell (sites, bonds made or broken, spins and random moves), and the best of those in the main cell. HSE06 then relaxed the best few at the charges that might be stable, with further starts where a carrier might settle on one atom. PBE0, whose gap is wider, relaxed HSE06's lowest states again. Charged cells have Kumagai and Oba's correction (Phys. Rev. B 89, 195205), by our own code, with the static permittivity. Band edges are the perfect crystal's in the same functional, a hybrid's from a coarse mesh plus r²SCAN's change to a fine one, and they aren't shifted to the measured gap. As a check of the size, r²SCAN's lowest structures were relaxed again in the large cell. There is no spin–orbit coupling, dispersion term or vibrational energy. Each run's spin is collinear and fixed. Open shells with no net spin were tried only on dangling bonds in a covalent crystal, or where some moments had turned over by themselves. Holes on separate anions were mostly tried only with parallel spins, so their net spin is undecided.", "known_error": "Against 60 measured levels of pairs, most of them in Si and none a deep one in an oxide, this method's HSE06 missed by 0.09 eV on average and by at most 0.42, so close levels or spins may be in the wrong order, and 14 of the 60 came out metastable or at or beyond a band's edge. Against 18 measured binding energies HSE06 missed by 0.21 eV on average and by at most 0.74, nearly always binding too strongly. Other functionals' values weren't checked against measurements. Levels in wide-gap oxides and nitrides are probably less sure, since they move with the share of exact exchange. The large cell moved about 95% of r²SCAN's levels and bindings by 0.09 eV or less, though it tends to move a layered host's further. Searching 61 defects again, with three times the random moves, found a lower state in HSE06 for 5 of them, by 0.2 to 0.5 eV, and at 7 of 183 stable charges.", "definitions": "The two parts are nearest neighbours of their kinds of site, and an interstitial lies beside its partner or on an atom beside it. A binding energy is the separate parts' energy less the pair's, so it's positive where they attract. At a fixed charge the parts share it in the cheapest way that their counted states allow, which may leave a hole (h⁺) or an electron (e⁻) to the crystal. At a given Fermi level each has its own stable charge, and electrons come and go at that level. A neutral defect is the lowest of its neutral state and its charged ones with their carriers given to the crystal, at the band's edge or self-trapped. Each charge has the lowest sites, shape and spin that were found for it, so a level may join states on unlike sites. Levels are thermodynamic. Stable charges, structures and unlabelled values are HSE06's. A level at or just beyond an edge is of a localised state, and may lie inside the real gap, above all where HSE06's is too narrow. Another functional's values are for the same charges, from its own valence band, and may lie outside its own gap. They're left out where no such state was obtained in it, or its lowest isn't counted. A state isn't counted if a carrier has over 30% of its weight spread on the far half of the atoms, so shallow, hydrogen-like levels are missing, and such a donor or acceptor shows as charged across the gap. Nor is one in which the host breaks down at an extreme charge, by joining its anions with more holes than the parts bring or by further atoms leaving their sites, though most that have a milder charge's shape do count, as do most pairs with v_O at +2. Such states weren't searched in full. A state's energy is its cell's less the perfect cell's, with its electrons exchanged at the valence band's top and no reservoir for its atoms. Its nearest atoms are in Å from its middle. An atom's moment is the spin in its share of the cell, which can be a neighbour's dangling bond's. A small v is a vacancy.", "notes_with_values_in_HSE06_unless_they_name_another_method": ["Some of these results are doubtful; see the notes after them."], "band_gap_eV": {"HSE06": 5.21, "PBE0": 5.97, "r2SCAN": 4.16}, "binding_energies": {"at_fixed_charge": [{"reaction": "F_i(0) + H_i(+1) → F_i–H_i(+1)", "binding_eV": {"HSE06": 0.28, "PBE0": 0.29, "r2SCAN": 0.31, "r2SCAN_in_the_large_cell": 0.32}}, {"reaction": "F_i(-1) + H_i(+1) → F_i–H_i(0)", "binding_eV": {"HSE06": 0.65, "PBE0": 0.65, "r2SCAN": 0.6, "r2SCAN_in_the_large_cell": 0.62}}, {"reaction": "F_i(-1) + H_i(-1) → F_i–H_i(-2)", "binding_eV": {"HSE06": -0.07, "PBE0": -0.07, "r2SCAN": -0.04, "r2SCAN_in_the_large_cell": -0.06}}], "by_fermi_level_in_HSE06": [{"fermi_level": "the host's own trapped hole's", "reaction": "F_i(+1) + H_i(+1) + e⁻ → F_i–H_i(+1)", "binding_eV": {"HSE06": -0.06}}, {"fermi_level": "mid-gap", "reaction": "F_i(-1) + H_i(+1) → F_i–H_i(0)", "binding_eV": {"HSE06": 0.65}}, {"fermi_level": "the conduction band's bottom", "reaction": "F_i(-1) + H_i(-1) → F_i–H_i(-2)", "binding_eV": {"HSE06": -0.07}}], "between_neutral_defects_in_HSE06": {"binding_eV": {"HSE06": 4.36}, "with_their_carriers_in_the_crystal": []}}, "stable_charges_in_HSE06": [1, 0, -2], "charge_transition_levels": [{"transition": "(+1/0)", "above_valence_band_eV": {"HSE06": 0.93, "PBE0": 1.32, "r2SCAN": 0.36, "r2SCAN_in_the_large_cell": 0.36}, "below_conduction_band_in_HSE06_eV": 4.27}, {"transition": "(0/-2)", "above_valence_band_eV": {"HSE06": 4.36, "PBE0": 4.75, "r2SCAN": 3.55, "r2SCAN_in_the_large_cell": 3.57}, "below_conduction_band_in_HSE06_eV": 0.85}], "levels_of_metastable_charges_between": [{"transition": "(0/-1)", "above_valence_band_eV": {"HSE06": 5.09, "r2SCAN": 4.32}, "below_conduction_band_in_HSE06_eV": 0.12}, {"transition": "(-1/-2)", "above_valence_band_eV": {"HSE06": 3.63, "r2SCAN": 2.79}, "below_conduction_band_in_HSE06_eV": 1.58}], "parts_alone": {"F_i": {"stable_charges_in_HSE06": [1, 0, -1], "charge_transition_levels": [{"transition": "(+1/0)", "above_valence_band_eV": {"HSE06": 0.52, "PBE0": 0.9, "r2SCAN": -0.06, "r2SCAN_in_the_large_cell": -0.05}, "below_conduction_band_in_HSE06_eV": 4.69}, {"transition": "(0/-1)", "above_valence_band_eV": {"HSE06": 1.3, "PBE0": 1.68, "r2SCAN": 0.65, "r2SCAN_in_the_large_cell": 0.66}, "below_conduction_band_in_HSE06_eV": 3.91}]}, "H_i": {"stable_charges_in_HSE06": [1, -1], "charge_transition_levels": [{"transition": "(+1/-1)", "above_valence_band_eV": {"HSE06": 4.0, "PBE0": 4.39, "r2SCAN": 3.23, "r2SCAN_in_the_large_cell": 3.23}, "below_conduction_band_in_HSE06_eV": 1.21}], "levels_of_metastable_charges_between": [{"transition": "(+1/0)", "above_valence_band_eV": {"HSE06": 5.01}, "below_conduction_band_in_HSE06_eV": 0.2}, {"transition": "(0/-1)", "above_valence_band_eV": {"HSE06": 2.99}, "below_conduction_band_in_HSE06_eV": 2.22}]}}, "states": [{"method": "HSE06", "charge": 1, "stable_for_fermi_levels_eV": [0.0, 0.93], "net_spin_μB": 1, "structure": "One H lies between the sites, with 1 O at 0.97 Å. One F lies between the sites, with 6 O at 2.14 to 2.68 Å and 3 Zr at 2.24 to 2.48 Å. Those two atoms are 3.25 Å apart. Its largest moments, in μB, are 0.73 on O.", "energy_eV": {"HSE06": -824.045}, "of_which_Kumagai_Oba_correction_eV": 0.136, "nearest_atoms": ["H 0.26 -1.20 -1.06", "F -0.26 1.20 1.06", "O -0.03 -0.44 -0.55", "O -0.80 -2.73 -1.23", "O -0.95 0.34 2.89", "Zr 0.55 -0.80 1.68", "O 2.02 -2.20 -2.13", "Zr 0.95 1.50 -0.91", "O 1.62 -2.31 0.50", "Zr -2.10 -1.24 -0.52", "Zr -2.38 1.89 2.15", "O -1.27 3.48 1.46", "O 2.11 0.36 0.71", "O 1.67 2.95 0.49", "O -0.78 2.53 -1.21", "O 0.22 0.83 -2.85", "Zr 0.95 -3.83 -0.92", "Zr 1.39 -0.70 -3.57", "O -1.19 -1.84 1.33", "O 2.52 0.33 -1.91", "O -0.34 -1.83 -3.84", "O -3.04 0.36 0.74", "Zr 3.20 -1.16 -0.50"], "next_state_found": {"method": "HSE06", "higher_by_eV": {"HSE06": 0.2}, "net_spin_μB": 1, "structure": "One F lies 0.79 Å from a 3-fold site of O, with 3 Zr at 2.24 to 2.28 Å and 6 O at 2.31 to 2.61 Å. One H lies between the sites, with 1 O at 1.02 Å. One O lies between the sites, with 1 H at 1.43 Å, 3 O at 2.03 to 2.56 Å, 3 Zr at 2.16 to 2.70 Å and 1 F at 2.31 Å. Its largest moments, in μB, are 0.48 on O and 0.47 on O."}}, {"method": "HSE06", "charge": 0, "stable_for_fermi_levels_eV": [0.93, 4.36], "net_spin_μB": 0, "structure": "One H lies between the sites, with 1 O at 0.96 Å. One F lies between the sites, with 3 Zr at 2.12 to 2.44 Å and 6 O at 2.25 to 2.62 Å. Those two atoms are 3.20 Å apart.", "energy_eV": {"HSE06": -823.111}, "of_which_Kumagai_Oba_correction_eV": 0, "nearest_atoms": ["H 0.32 -1.28 -0.90", "F -0.32 1.28 0.90", "O 0.00 -0.50 -0.44", "O -0.81 -2.78 -1.09", "Zr 0.94 1.49 -0.80", "O 2.02 -2.22 -2.00", "O 1.64 -2.35 0.62", "O -0.86 0.40 2.93", "Zr 0.48 -0.72 1.86", "Zr -2.27 1.81 2.27", "Zr -2.08 -1.26 -0.39", "O -1.26 3.48 1.60", "O -0.75 2.62 -1.17", "O 2.09 0.35 0.87", "O 1.69 2.95 0.60", "Zr 0.95 -3.86 -0.78", "O 0.21 0.81 -2.73", "Zr 1.39 -0.72 -3.43", "O 2.52 0.31 -1.77", "O -1.20 -1.86 1.46", "O -3.04 0.32 0.87", "O -0.34 -1.84 -3.70", "Zr 3.19 -1.18 -0.36"], "next_state_found": {"method": "HSE06", "higher_by_eV": {"HSE06": 0.09}, "net_spin_μB": 0, "structure": "One H lies between the sites, with 1 O at 0.95 Å. One F lies between the sites, with 3 Zr at 2.21 to 2.63 Å and 7 O at 2.21 to 2.77 Å. Those two atoms are 3.11 Å apart."}}, {"method": "HSE06", "charge": -1, "stable_for_fermi_levels_eV": null, "net_spin_μB": 1, "structure": "One H lies between the sites, with 1 O at 0.97 Å. One F lies between the sites, with 3 Zr at 2.11 to 2.48 Å and 6 O at 2.26 to 2.59 Å. Those two atoms are 3.22 Å apart. Its largest moments, in μB, are 0.39 on Zr.", "energy_eV": {"HSE06": -818.023}, "of_which_Kumagai_Oba_correction_eV": -0.009}, {"method": "HSE06", "charge": -2, "stable_for_fermi_levels_eV": [4.36, 5.21], "net_spin_μB": 0, "structure": "One H lies between the sites, with 2 Zr at 1.99 to 2.02 Å and 4 O at 2.17 to 2.25 Å. One F lies between the sites, with 3 Zr at 2.15 to 2.40 Å and 6 O at 2.28 to 2.57 Å. Those two atoms are 4.18 Å apart.", "energy_eV": {"HSE06": -814.396}, "of_which_Kumagai_Oba_correction_eV": 0.147, "nearest_atoms": ["H 1.47 -1.23 0.83", "F -1.47 1.23 -0.83", "Zr 1.48 0.70 0.35", "Zr 1.03 -1.32 2.81", "Zr -0.40 1.28 -2.70", "O -0.36 -0.17 1.32", "O 0.25 -2.88 1.54", "O 2.89 -0.48 -0.63", "O 2.16 0.33 2.31", "O -2.24 2.37 0.99", "Zr -0.84 3.36 -0.16", "O -1.41 3.07 -2.27", "Zr -3.55 0.88 0.31", "O -2.63 -0.85 -0.34", "Zr -0.75 -1.75 -0.09", "O 0.42 -0.30 -1.34", "O 0.82 2.32 -1.11", "O -2.08 0.13 -3.08", "O 0.80 -2.91 -1.11", "O 3.19 -3.25 0.56", "O 2.76 -2.39 3.17"], "next_state_found": {"method": "HSE06", "higher_by_eV": {"HSE06": 0.05}, "net_spin_μB": 0, "structure": "One F lies between the sites, with 3 Zr at 2.16 to 2.45 Å and 6 O at 2.27 to 2.61 Å. One H lies between the sites, with 2 Zr at 1.99 to 2.00 Å and 4 O at 2.15 to 2.26 Å. Those two atoms are 4.10 Å apart."}}], "search": {"charges_tried": [-4, -3, -2, -1, 0, 1, 2], "r2SCAN_relaxations_in_the_small_cell": 456, "r2SCAN_relaxations_in_the_main_cell": 51, "HSE06_relaxations": 30}, "host_crystal": {"lattice": "relaxed in r²SCAN", "primitive_cell_Å": ["5.1540 0.0000 -0.0098", "0.0000 5.2256 0.0000", "-0.8618 0.0000 5.2606"], "atoms_Å": ["Zr 0.9036 0.2201 1.5249", "Zr 3.3885 5.0055 3.7259", "Zr 3.8195 2.8328 1.0956", "Zr 0.4727 2.3927 4.1552", "O -0.1904 3.8812 2.7459", "O 4.4826 1.3444 2.5049", "O 4.0516 1.2684 5.1352", "O 0.2405 3.9572 0.1156", "O 1.6574 0.8734 3.4432", "O 2.6348 4.3522 1.8076", "O 2.2039 3.4861 4.4379", "O 2.0883 1.7394 0.8129"], "static_permittivity_in_r2SCAN_xx_yy_zz": [22.5, 21.0, 16.8], "supercells": {"small": {"atoms": 72, "nearest_image_Å": 9.6}, "main": {"atoms": 144, "nearest_image_Å": 12.5, "matrix": [[-1, -2, -1], [1, -2, 1], [-2, 1, 1]], "k_point": [0.23, -0.23, 0.208]}, "large": {"atoms": 288, "nearest_image_Å": 16}}}, "notes_on_the_results": {"notes_with_values_in_HSE06_unless_they_name_another_method": ["In r²SCAN, at some Fermi levels, the atoms of F_i–H_i are lower as another defect of charge +2, which isn't counted. There: One H lies between the sites, with 1 O at 0.97 Å. One F lies 0.54 Å from a 3-fold site of O, with 3 Zr at 2.16 to 2.53 Å and 5 O at 2.56 to 2.72 Å. One O lies between the sites, with 1 O at 1.48 Å and 3 Zr at 2.16 to 2.85 Å.", "F_i–H_i(+2) has a state in which atoms of the host have joined or left their sites to take the further holes, which isn't counted. It would lie under the less positive charges for a Fermi level below 0.72 eV.", "F_i(+1) is metastable: in r²SCAN the same atoms are 1.61 eV lower as another defect, which isn't counted and wasn't itself searched. There: One F lies on a 3-fold site of O, with 3 Zr at 2.17 to 2.27 Å and 5 O at 2.39 to 2.73 Å. One O lies 0.77 Å from a 3-fold site of O, with 1 O at 1.47 Å and 3 Zr at 2.17 to 2.36 Å. Those two atoms are 2.39 Å apart.", "F_i(+1) is metastable: in HSE06 the same atoms are 0.39 eV lower as another defect, which isn't counted and wasn't itself searched. There: One O lies between the sites, with 3 O at 2.06 to 2.31 Å, 3 Zr at 2.28 to 2.73 Å and 1 F at 2.39 Å. One F lies on a 3-fold site of O, with 3 Zr at 2.18 to 2.28 Å and 5 O at 2.39 to 2.70 Å. Those two atoms are 2.39 Å apart. Its largest moments, in μB, are 1.18 on O, 0.43 on O, 0.29 on O and 0.10 on O.", "F_i(0) has more of the host's atoms off their sites than at -1, so its further carriers may be held by the rearranged host as much as by the defect.", "In r²SCAN, at some Fermi levels, the atoms of F_i are lower as another defect of charge +1, which isn't counted. There: One F lies on a 3-fold site of O, with 3 Zr at 2.17 to 2.27 Å and 5 O at 2.39 to 2.73 Å. One O lies 0.77 Å from a 3-fold site of O, with 1 O at 1.47 Å and 3 Zr at 2.17 to 2.36 Å. Those two atoms are 2.39 Å apart.", "In HSE06 the host traps a hole by itself, 0.17 eV from the band's edge, so a further one that a defect holds no more than 0.05 eV deeper isn't counted."]}, "run_times": ["search of many r²SCAN relaxations, four at a time, in the small cell, 11 runs (73 to 74 atoms): 890 to 2,037 s each on 16 vCPUs (AMD EPYC).", "r²SCAN relaxation, in the main cell, 52 runs: 39 to 511 s each on 8 vCPUs (AMD EPYC, Intel Xeon).", "HSE06 band edges, in the primitive cell (12 atoms): 15 s on 32 vCPUs (AMD EPYC).", "r²SCAN band edges, in the primitive cell, 2 runs (12 atoms): 4 to 33 s each on 32 vCPUs (AMD EPYC).", "HSE06 relaxation, in the main cell, 31 runs: 6 to 22 s each on one H100.", "r²SCAN relaxation, in the large cell, 5 runs: 4 to 10 s each on one H100.", "PBE0 relaxation, in the main cell, 5 runs: 5 to 14 s each on one H100.", "PBE0 band edges, in the primitive cell (12 atoms): 13 s on 32 vCPUs (AMD EPYC)."]}